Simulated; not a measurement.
{"material": "amorphous Sn₇₁Zr₂₉ oxide", "nominal_atomic_percent": {"O": 66.67, "Sn": 23.67, "Zr": 9.67}, "how_its_cells_were_made": "The learned potential PET-MAD-S 1.6 cooled 6 melts of about 102 atoms (starting temperature 3700 to 4300 K) at 81 to 280 K/ps, with its pressure corrected to DFT's, to 45% of their starting temperature, and then to 300 K in a few ps. VASP, in r²SCAN+rVV10 without spin, then relaxed each glass's atoms and volume at 0 K. Springs kept the hot anions from pairing. So fast a quench leaves more disorder than a real glass has, and the composition may really crystallise or unmix.", "cell": "Number 1 of 6. One cell's values scatter about the glass's.", "atoms_in_the_cell": {"O": 68, "Sn": 24, "Zr": 10}, "structure": {"method": "A learned potential's quench, last relaxed in r²SCAN+rVV10 by our DFT code.", "cubic_cell_side_angstrom": 11.041, "positions_angstrom": {"O": [[8.54, 6.18, 3.13], [1.0, 0.3, 9.89], [5.92, 4.43, 2.73], [5.25, 10.51, 5.07], [4.19, 6.62, 1.41], [0.53, 6.19, 8.43], [0.51, 2.43, 2.12], [6.85, 10.59, 3.19], [3.17, 8.48, 4.55], [2.07, 8.37, 1.42], [3.61, 10.94, 7.93], [5.88, 8.2, 10.58], [0.01, 9.31, 5.88], [9.39, 0.73, 0.36], [5.1, 3.87, 0.04], [10.65, 4.61, 3.07], [2.9, 4.07, 4.22], [7.11, 4.94, 5.52], [4.69, 6.23, 4.25], [8.63, 8.29, 9.53], [0.47, 0.74, 7.4], [1.7, 2.77, 10.41], [2.89, 6.71, 10.01], [10.04, 3.58, 0.05], [9.48, 6.73, 6.65], [5.1, 8.53, 7.54], [2.76, 4.41, 1.32], [3.56, 9.43, 10.55], [10.54, 3.08, 8.35], [1.44, 0.36, 1.31], [0.69, 6.95, 4.86], [2.57, 1.94, 6.67], [8.15, 9.65, 1.13], [9.39, 3.12, 5.44], [10.9, 9.04, 10.91], [7.62, 5.06, 0.38], [2.76, 3.87, 8.28], [0.27, 6.14, 0.38], [4.32, 10.03, 2.11], [5.06, 2.76, 6.14], [10.91, 8.75, 8.36], [0.58, 1.97, 4.54], [7.58, 2.54, 10.28], [2.04, 6.28, 2.87], [8.99, 0.19, 8.85], [1.13, 4.29, 6.09], [3.6, 1.86, 2.07], [10.62, 8.62, 2.87], [3.89, 1.46, 9.89], [6.48, 7.58, 5.42], [6.4, 10.73, 9.84], [8.46, 3.22, 2.16], [6.32, 1.5, 1.6], [9.38, 0.35, 5.73], [9.22, 5.76, 9.62], [8.99, 7.14, 0.76], [6.33, 0.58, 7.09], [6.54, 7.68, 2.43], [9.59, 0.67, 3.06], [8.56, 9.18, 4.25], [7.09, 1.58, 4.57], [2.34, 7.51, 7.07], [3.96, 5.64, 6.77], [3.48, 1.03, 4.38], [1.24, 10.4, 3.77], [7.73, 2.89, 7.78], [6.9, 6.42, 8.43], [8.14, 9.44, 6.93]], "Sn": [[0.29, 7.48, 6.76], [4.01, 5.07, 2.79], [6.69, 6.08, 3.95], [7.18, 3.06, 5.86], [10.08, 10.34, 7.35], [7.14, 1.2, 8.81], [8.6, 8.13, 2.51], [3.32, 3.8, 6.27], [1.88, 1.21, 3.14], [6.72, 3.41, 1.03], [3.51, 2.78, 0.29], [4.85, 9.7, 9.08], [10.53, 7.28, 9.84], [2.23, 6.35, 0.77], [5.0, 8.41, 1.3], [7.72, 7.48, 6.98], [1.1, 5.11, 4.25], [10.33, 10.2, 4.24], [2.53, 5.87, 8.31], [1.56, 8.32, 3.43], [1.72, 9.88, 0.1], [4.32, 0.78, 6.27], [8.02, 0.49, 1.87], [9.13, 9.99, 10.45]], "Zr": [[7.34, 6.8, 10.29], [0.18, 1.82, 0.26], [0.03, 2.47, 6.48], [7.3, 10.6, 5.29], [2.27, 1.52, 8.74], [9.04, 3.81, 9.32], [9.55, 5.2, 1.31], [9.88, 2.7, 3.51], [4.23, 7.58, 5.92], [5.04, 0.5, 3.1]]}}, "density": {"method": "The volume that VASP's r²SCAN+rVV10 gave after the learned potential's quench.", "known_error": "It was 4% from the measured density (root mean square) in 45 oxide glasses and dense films.", "g_per_cm3": 5.98}, "thermal_conductivity": {"method": "Calculated by the harmonic theory of Allen and Feldman, in r²SCAN+rVV10 without spin, by our plane-wave PAW DFT code. That relaxed the cell's atoms again at its volume, to 0.003 eV/Å, and found its force constants by perturbation theory, at 500 eV and Γ. They were interpolated to 4×4×4 wavevectors, with the long-ranged forces of the Born charges. A mode's diffusivity sums its couplings to the others by the heat flux, and we gave that sum's delta function a Gaussian's standard deviation of 1.1 meV, which is four spacings of the lower half of the modes. The modes have Bose–Einstein statistics, and the structure is frozen at every temperature. Anharmonicity, the long free paths of sound waves, any electrons' heat and a film's interfaces are left out.", "known_error": "It usually reads low, and it failed its check on films. For about 55 bulk oxide glasses at room temperature, it gave a median 0.8 of the measured value, and 0.65 to 1.1 for eight in ten. About a quarter of those were measured as diffusivities, which we multiplied by our own heat capacities. For 19 oxide and nitride films the median was 0.8 too, but that range was 0.5 to 1.6, and it predicted the changes between one laboratory's films no better than assuming none. In–Zn and In–Ga–Zn oxides read 0.45 to 0.75, and no oxide of Hf or Zr could be checked. Other temperatures are nearly unchecked, and the cold values can be much lower still, as Si₃N₄'s was at 100 K.", "at_300_k_w_per_m_k": 0.785, "along_x_y_and_z_at_300_k_w_per_m_k": [0.756, 0.77, 0.829], "by_temperature_w_per_m_k": {"100 K": 0.408, "150 K": 0.551, "200 K": 0.655, "250 K": 0.731, "300 K": 0.785, "400 K": 0.853, "500 K": 0.891, "600 K": 0.914}}, "dielectric_response": {"method": "Perturbation theory in r²SCAN+rVV10 by our DFT code, on a shifted 2×2×2 mesh, with the ions' part from the harmonic modes at Γ. One soft mode can dominate that part in a cell.", "known_error": "These weren't themselves checked against measurements. In 356 oxide cells both constants were a median 2% above those of a method in VASP, whose static constant erred by about 25% against measured oxides. That one was 1.6 to 1.8 times too high for five of nine films with much La or Zr, and only 0.4 to 0.6 of the four highest measured constants, those of Nb₂O₅, SrTa₂O₆, LaLuO₃ and a bismuth borate.", "electronic_dielectric_constant": 4.21, "static_dielectric_constant": 15.8, "mean_born_charges_e": {"O": -2.18, "Sn": 4.1, "Zr": 4.96}}, "notes_on_the_results": {"remarks": ["1 of the 6 melts showed Bragg peaks at first, and ended amorphous only when cooled again, faster."]}, "run_times": ["r²SCAN+rVV10 relaxation, perturbation theory with a field and Allen–Feldman sums in our DFT code (102 atoms): 613 s on 16 vCPUs (AMD EPYC)."]}